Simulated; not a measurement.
{"formula": "La6Ga2ON", "space_group": "Fm-3m", "property": "Bader charges", "method": {"name": "r²SCAN+rVV10, with Bader's analysis of the density", "program": "our DFT code", "known_error": "In our tests on over 100 crystals, our DFT code's and VASP's mean charges of an element differed by 0.01 e in the median, and by about 0.3 e at most, in perchlorates, where our DFT code's match a calculation with all the electrons."}, "notes": ["A Bader charge is not an oxidation state: in a salt it's usually smaller, and in an alloy it also counts how the atoms share the space.", "Our own script averages the atoms' charges, and gives any maximum of the density on a bond between two like atoms of a non-metal or metalloid to those atoms.", "Electrons between the atoms, as in an electride, count as an atom's unless the density has a maximum there."], "values": {"mean_charges_e": {"La": 1.17, "Ga": -1.83, "O": -1.48, "N": -1.86}, "mean_basin_volumes_Å3": {"La": 25.1, "Ga": 37.9, "O": 12.2, "N": 13.6}}, "structure": {"cell": {"a": 10.031}, "sites": [["La", "24e", 0.2518, 0, 0], ["Ga", "8c", 0.25, 0.25, 0.25], ["O", "4a", 0, 0, 0], ["N", "4b", 0.5, 0.5, 0.5]], "relaxed_in": "r²SCAN+rVV10", "starting_structure": "a calculated one from the Alexandria database"}, "ground_state": {"method": "r²SCAN+rVV10", "program": "our DFT code", "energy_above_hull_meV_per_atom": 0, "magnetic_order": "none"}, "run_times": {"this_property": ["Our DFT code, r²SCAN+rVV10 single point with Bader charges (10 atoms, 7×7×7 k-mesh): 18 s on 4 vCPUs (AMD EPYC)."]}}